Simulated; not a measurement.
{"formula": "Na4OAt2", "space_group": "I4/mmm", "property": "electric field gradients and quadrupole couplings", "method": {"name": "r²SCAN+rVV10", "program": "dft", "known_error": "In our tests on 74 crystals, 83 quadrupole couplings of various elements lay typically 10% from the measured ones, and within 25% four times in five, though small ones can be far off."}, "notes": ["The gradients are for atoms at rest. Vzz is the tensor's principal value of largest size. A coupling is the size of eQVzz/h, for the isotope's tabulated quadrupole moment Q (Stone, IAEA, INDC(NDS)-0833, 2021). A site's number counts its element's sites in the structure's order.", "Spin–orbit coupling is left out, which can move the gradients at and beside At. In our tests it moved some heavy elements' by next to nothing, and Bi's in Bi₂Se₃ by over half.", "We haven't compared a gradient at At with measurement, so the known error doesn't cover it.", "The remaining notes are on the crystal's structure and ground state.", "Nearly all the compounds of At from which the hull is built are copies of like elements' compounds, so a missing competing phase is likelier than usual.", "Spin–orbit coupling, left out unless a result names it, is strong in At. In our r²SCAN tests it raised four astatides' formation energies by 0.2 eV per At atom, lowered KAtF₄'s by as much, and narrowed the astatides' gaps by up to 0.9 eV.", "The gap in r²SCAN+rVV10 is typically 20 to 30% too narrow, by our tests.", "With spin–orbit coupling a gap in r²SCAN+rVV10 is usually too narrow, so it needn't be nearer the real one than the gap without."], "values": {"sites": {"Na1": {"Vzz_1e21_V_per_m2": -3.77, "asymmetry": 0.01, "Vzz_axis": "at right angles to c (towards a neighbouring O)", "isotope": "23Na", "quadrupole_coupling_size_MHz": 9.48, "highest_NQR_line_MHz": 4.74}, "Na2": {"Vzz_1e21_V_per_m2": -2.0, "asymmetry": 0.0, "Vzz_axis": "along c (towards a neighbouring O)", "isotope": "23Na", "quadrupole_coupling_size_MHz": 5.04, "highest_NQR_line_MHz": 2.52}, "O": {"Vzz_1e21_V_per_m2": -0.53, "asymmetry": 0.0, "isotope": "17O", "quadrupole_coupling_size_MHz": 0.329, "highest_NQR_line_MHz": 0.099}, "At": {"Vzz_1e21_V_per_m2": 1.47, "asymmetry": 0.0}}}, "structure": {"cell": {"a": 4.677, "c": 16.244}, "sites": [["Na", "4c", 0, 0.5, 0], ["Na", "4e", 0, 0, 0.1386], ["O", "2a", 0, 0, 0], ["At", "4e", 0, 0, 0.3463]], "relaxed_in": "r²SCAN+rVV10", "starting_structure": "a guess, made by putting other elements into another crystal's structure, with its cell estimated from like compounds, by learned potentials and a fit to DFT's volumes"}, "ground_state": {"method": "r²SCAN+rVV10", "program": "dft", "energy_above_hull_meV_per_atom": 0, "magnetic_order": "none"}, "run_times": {"this_property": ["r²SCAN+rVV10 single point with electric field gradients (7 atoms, 243 k-points): 17 s on 4 vCPUs (Intel Xeon)."]}}